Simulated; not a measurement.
{"formula": "MgNb4O10", "space_group": "P1", "property": "elastic stiffness", "method": {"name": "r²SCAN, from the stresses under strains of about 1% with the atoms relaxed, at 0 K", "program": "dft", "known_error": "In our tests of r²SCAN on semiconductors and insulators without moments, the bulk modulus was typically 6% from the measured one (167 crystals), and the shear modulus 4%, mostly too high (57)."}, "notes": ["The constants are the independent ones, in Voigt's notation, with x along a and y in the plane of a and b.", "The first three moduli are a polycrystal's, as Hill's means of Reuss's and Voigt's bounds, and they give the sound speeds and the Debye temperature. The hydrostatic bulk modulus is a single crystal's, in the limit of zero pressure. The minimum conductivity is Cahill's estimate of what vibrations alone would carry in the same solid fully disordered, at high temperature, and isn't the crystal's.", "An elastically stable crystal can still have unstable vibrations."], "caution": "The crystal's structure or ground state is in some doubt; see the notes after the results.", "values": {"bulk_modulus_GPa": 161, "shear_modulus_GPa": 79.6, "young_modulus_GPa": 205, "poisson_ratio": 0.29, "elastically_stable": true, "elastic_constants_GPa": {"C11": 275, "C12": 123, "C13": 115, "C22": 278, "C23": 99.1, "C33": 243, "C44": 75.4, "C55": 78.9, "C66": 102, "C14": 17.9, "C15": -4.9, "C16": -0.9, "C24": 3.5, "C25": -1.0, "C26": -10.0, "C34": 10.0, "C35": -7.9, "C36": 30.8, "C45": -1.9, "C46": 6.6, "C56": 10.3}, "density_g_per_cm3": 5.21, "hydrostatic_bulk_modulus_GPa": 159, "bulk_modulus_bounds_GPa": [159, 163], "shear_modulus_bounds_GPa": [77.4, 81.9], "universal_anisotropy_index": 0.31, "bulk_over_shear_modulus": 2.02, "young_moduli_along_x_y_z_GPa": [193, 208, 172], "linear_compressibilities_along_x_y_z_per_TPa": [1.75, 1.87, 2.65], "longitudinal_sound_speed_km_per_s": 7.17, "transverse_sound_speed_km_per_s": 3.91, "mean_sound_speed_km_per_s": 4.36, "debye_temperature_K": 570, "minimum_lattice_thermal_conductivity_W_per_m_K": 1.6}, "structure": {"cell": {"a": 5.039, "b": 5.611, "c": 6.912, "alpha": 76.69, "beta": 69.39, "gamma": 89.98}, "sites": [["Mg", "1a", 0, 0, 0], ["Nb", "1a", 0.1622, 0.4451, 0.622], ["Nb", "1a", 0.3569, 0.8457, 0.2815], ["Nb", "1a", 0.6344, 0.9206, 0.6842], ["Nb", "1a", 0.8945, 0.3805, 0.2152], ["O", "1a", 0.0092, 0.7988, 0.5482], ["O", "1a", 0.1009, 0.6856, 0.152], ["O", "1a", 0.1836, 0.1492, 0.1722], ["O", "1a", 0.3173, 0.1258, 0.7225], ["O", "1a", 0.4191, 0.6434, 0.7139], ["O", "1a", 0.5061, 0.4953, 0.3418], ["O", "1a", 0.6364, 0.0183, 0.3372], ["O", "1a", 0.6566, 0.893, 0.9549], ["O", "1a", 0.8968, 0.2857, 0.5336], ["O", "1a", 0.8963, 0.3755, 0.9439]], "relaxed_in": "r²SCAN", "starting_structure": "a calculated one from the Materials Project"}, "ground_state": {"method": "r²SCAN", "program": "dft", "energy_above_hull_meV_per_atom": 73, "magnetic_order": "none"}, "notes_on_the_results": {"notes": ["The remaining notes are on the crystal's structure and ground state.", "Learned potentials relaxed some other structures of this formula and put them higher, and DFT didn't calculate them, so one may still be lower.", "At its size, the gap in r²SCAN is typically 20 to 40% too narrow, by our tests, and can be under half the real one."]}, "run_times": {"this_property": ["r²SCAN relaxation in a fixed cell for the elastic constants, 13 runs (15 atoms, 330 k-points): from 44 s (4 steps) to 1.7 min (6 steps) on 16 vCPUs (AMD EPYC), summing to 18 min."]}}